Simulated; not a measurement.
{"formula": "ScTi2AlN", "space_group": "P4/mmm", "property": "relaxed structure and formation energy", "method": {"name": "r²SCAN", "program": "dft", "known_error": "On compounds other than oxides and halides in our tests, it missed measured formation enthalpies by 0.06 eV per atom and volumes by 1.6% on average. Its competing phases and elements may have used any of our builds. Put on one zero, their energies agreed within 0.13 meV per atom in nine of ten, but about one magnetic run in fifty ended in another state."}, "notes": ["A learned potential took the relaxation's first steps, and DFT finished it. No distortion of lower symmetry was looked for, except any that an order of spins or orbitals brings, so the crystal may be unstable against one.", "The hull is built from a list of measured and predicted phases of these elements, in the same method. Most of those were relaxed by a learned potential and then loosely by DFT, which in a few left the potential's cell as it was.", "In our tests the cohesive energies of 22 transition metals missed by 0.4 eV per atom on average, and a compound carries its elements' errors in proportion.", "The states at the Fermi level are averaged over about 0.1 eV.", "The formation energy is relative to hcp Sc (ferromagnetic in r²SCAN, unlike the real metal; the moments lower that metal by about 40 meV per Sc atom), ω-Ti (lower in r²SCAN than its usual form), fcc Al and N₂ molecules.", "Our list of phases has no other structure of this formula, so none was compared."], "values": {"formation_energy_eV_per_atom": -1.052, "energy_above_hull_meV_per_atom": 72, "cohesive_energy_eV_per_atom": 5.41, "band_gap_eV": 0.0, "states_at_fermi_level_per_eV_per_atom": 0.77, "unenhanced_sommerfeld_coefficient_mJ_per_K2_per_mol_of_atoms": 1.81, "density_g_per_cm3": 4.06, "volume_Å3_per_atom": 14.87, "magnetic_order": "none", "dimensions_of_bonding": 3, "is_polar": false, "nearest_neighbours_Å": {"Ti–N": 2.07, "Sc–N": 2.17, "Sc–Al": 2.92}, "neighbours": {"Sc": "2 N at 2.17 Å (180° apart), 4 Al at 2.92 Å and 8 Ti at 3.00 Å", "Ti": "2 N at 2.07 Å (180° apart), 4 Ti at 2.92 Å, 4 Sc at 3.00 Å and 4 Al at 3.00 Å", "Al": "4 Sc at 2.92 Å and 8 Ti at 3.00 Å [cuboctahedron]", "N": "4 Ti at 2.07 Å and 2 Sc at 2.17 Å [NTi₄Sc₂ octahedron]"}, "lowest_mixture_of_other_formulas": [{"formula": "Ti3AlN", "space_group": "Cmcm", "share_of_atoms": 0.667, "formation_energy_eV_per_atom": -1.087, "structure_is_by_analogy": true}, {"formula": "Sc3AlN", "space_group": "Pm-3m", "share_of_atoms": 0.333, "formation_energy_eV_per_atom": -1.197, "structure_is_by_analogy": true}], "energy_above_that_mixture_meV_per_atom": 72}, "structure": {"cell": {"a": 4.135, "c": 4.347}, "sites": [["Sc", "1a", 0, 0, 0], ["Ti", "2e", 0, 0.5, 0.5], ["Al", "1c", 0.5, 0.5, 0], ["N", "1b", 0, 0, 0.5]], "relaxed_in": "r²SCAN", "before_relaxation": {"source": "a calculated one from the Alexandria database", "space_group": "P4/mmm", "cell": {"a": 4.151, "c": 4.367}, "sites": [["Sc", "1a", 0, 0, 0], ["Ti", "2e", 0, 0.5, 0.5], ["Al", "1c", 0.5, 0.5, 0], ["N", "1b", 0, 0, 0.5]]}}, "notes_on_the_results": {"notes": ["No lower state came from starting with parallel or opposed spins. The first, coarse run had moments, which died in the relaxation."]}, "run_times": {"relaxation_and_ground_state": ["The learned potential PET-MAD, first guess at the structure, which DFT may not use (5 atoms): 12 s on 4 vCPUs (AMD EPYC).", "r²SCAN single point, 11 runs: from 5 s (5 atoms, 400 k-points, light settings) to 17 s (10 atoms, 200 k-points, spin-polarised, light settings) on 4 vCPUs (AMD EPYC), summing to 1.9 min.", "r²SCAN relaxation, 2 runs (5 atoms, 490 k-points, spin-polarised, 5 steps): 23 to 24 s each on 4 vCPUs (AMD EPYC).", "r²SCAN single point with band energies (5 atoms, 588 k-points, bands at 270 k-points): 8 s on 4 vCPUs (AMD EPYC).", "Together these used 12 vCPU-minutes."]}}